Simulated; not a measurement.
{"material": "amorphous Al₅₉Si₂₇Ti₁₄ oxide", "family": "amorphous high-κ oxides", "design": {"base": "Al", "second": "Si", "second_percent": 27, "third": "Ti", "third_percent": 14, "fourth": null, "fourth_percent": 0, "nitrogen": 0}, "nominal_atomic_percent": {"Al": 21.81, "O": 63.03, "Si": 9.98, "Ti": 5.18}, "method": "The learned potential PET-MAD-S 1.6 cooled 6 melts of about 100 atoms (starting temperature 3700 to 4200 K) at 81 to 91 K/ps, with its pressure corrected to DFT's, to 45% of their starting temperature, and then to 300 K in a few ps. r²SCAN+rVV10 then relaxed each glass's atoms and volume at 0 K. Springs kept the hot anions from pairing. So fast a quench leaves more disorder than a real glass has, and the composition may really crystallise or unmix. VASP then calculated the cells in r²SCAN+rVV10 at one k-point, without spin. A cell counts as relaxed if no force is over 0.15 eV/Å. A learned potential proposes how the ions follow a strain or a field, and directions in which it slides are pinned. That can leave one cell's modulus a fifth too high. The moduli are Voigt's averages, an upper bound. Neighbours are counted within 1.32 times the cation's usual distance to its three nearest anions, and their means are over the cations. The mean bond length averages each kind of bond's median. The formation energy is from the elements' crystals and molecules, whose runs had their own cutoff and k-meshes, with no correction. The electrons' responses are plain r²SCAN's. The spectrum is of independent electrons on a finer mesh, with the empty bands raised by HSE06's shift. Tauc's line is fitted where α is 30,000 to 200,000 per cm, and no gap is given where it ends well below the cells' lowest transitions. The index is at 633 nm, from ε∞ in a finite field, with that spectrum's dispersion.", "check_against_measurements": {"summary": "Against measurements on dense films and bulk glasses of oxides and oxynitrides, this method's mean error, and its root-mean-square error in a change, were: density 1% low and 5% (45 cases); Young's modulus 18% low and 21% (29 cases); index 1% high and 3% (34 cases); dielectric constant κ 3% low and 37% (76 cases); Tauc gap 13% low and 23% (31 cases, and 1 with no value). Over amorphous materials of all sorts, they were 1% high and 2% for 50 bond lengths, and 1% high and 13% for 53 coordination numbers. No formation energy or thermal conductivity was compared.", "properties": {"density": {"bar": "met", "least_change_taken_as_resolved": "12%"}, "Young's modulus": {"bar": "missed, with an error in a change of 21% (23% among films), against a bar of 11% and 64% for predicting no change", "least_change_taken_as_resolved": "26%"}, "refractive index": {"bar": "missed, with an error in a change of 4.1% among films, against a bar of 3.5% and 19% for predicting no change", "least_change_taken_as_resolved": "7%"}, "dielectric constant κ": {"bar": "missed, with an error in a change of 37% (45% among films), against a bar of 15% and 90% for predicting no change", "least_change_taken_as_resolved": "57%"}, "Tauc gap": {"bar": "missed, with an error in a change of 23%, against a bar of 9% and 39% for predicting no change", "least_change_taken_as_resolved": "26%"}, "mean bond length": {"bar": "missed, with an error in a change of 2.7% among films, against a bar of 2% and 22% for predicting no change", "least_change_taken_as_resolved": "4%"}, "mean coordination number": {"bar": "missed, with an error in a change of 13% (15% among films), against a bar of 10% and 69% for predicting no change", "least_change_taken_as_resolved": "17%"}}}, "density_g_per_cm3": {"mean": 2.945, "standard_error": 0.033, "cells": 6}, "youngs_modulus_gpa": {"mean": 111.195, "standard_error": 5.934, "cells": 6}, "refractive_index": {"mean": 1.703, "standard_error": 0.011, "cells": 4}, "static_dielectric_constant": {"mean": 8.06, "standard_error": 0.4, "cells": 4}, "tauc_gap_ev": {"mean": 4.33, "standard_error": 0.231, "cells": 4}, "mean_coordination": {"mean": 4.462, "standard_error": 0.056, "cells": 6}, "mean_bond_length_angstrom": {"mean": 1.78, "standard_error": 0.005, "cells": 6}, "formation_energy_ev_per_atom": {"mean": -3.117, "standard_error": 0.004, "cells": 6}, "reuss_lower_bound_on_youngs_modulus_gpa": 92.84, "neighbours": {"Al": {"O": {"number": 4.5, "median_distance_angstrom": 1.805}}, "O": {"Al": {"number": 1.563, "median_distance_angstrom": 1.805}, "Si": {"number": 0.642, "median_distance_angstrom": 1.631}, "Ti": {"number": 0.413, "median_distance_angstrom": 1.918}}, "Si": {"O": {"number": 4.067, "median_distance_angstrom": 1.631}}, "Ti": {"O": {"number": 5.065, "median_distance_angstrom": 1.918}}}, "spectrum": {"note": "Near and below the gap it includes the defect states that so fast a quench leaves.", "photon_energy_ev": [3.3, 3.8, 4.3, 4.8, 5.3, 5.8, 6.3, 6.8, 7.3], "epsilon_2": [0.0, 0.0, 0.005, 0.072, 0.369, 0.7, 1.161, 1.123, 1.26]}, "notes_on_the_results": {"remarks": ["HSE06's highest filled and lowest empty levels at Γ, which may be a defect's, lie 4.44, 3.99, 3.90, 4.38 eV apart in the cells. It puts the six levels on each side of the gap 1.33 eV further apart, on average, than r²SCAN does.", "Tauc's line is fitted to the cells' mean r²SCAN spectrum of independent electrons, raised by that much, where α is 30,000 to 200,000 cm⁻¹. α first reaches 10,000 cm⁻¹ at 4.85 eV and 100,000 cm⁻¹ at 5.80 eV.", "The cells' own indices are 1.685, 1.736, 1.692, 1.699, and those cells' mean density is 2.939 g/cm³."]}, "run_times": ["melt and quench on the learned potential PET-MAD-S 1.6 (with VASP's single points, to correct its pressure), 6 runs (100 to 103 atoms): 5,352 to 9,787 s each on 4 vCPUs (AMD EPYC, Intel Xeon).", "r²SCAN+rVV10 relaxation in VASP, 6 runs (100 to 103 atoms): 242 to 1,423 s each on 16 vCPUs (AMD EPYC).", "r²SCAN response to a field in VASP, 4 runs (100 to 103 atoms): 609 to 1,912 s each on 16 vCPUs (AMD EPYC, Intel Xeon).", "r²SCAN+rVV10 force constants in VASP, 4 runs (100 to 103 atoms): 628 to 725 s each on 16 vCPUs (AMD EPYC, Intel Xeon).", "r²SCAN+rVV10 elastic constants in VASP, 6 runs (100 to 103 atoms): 749 to 1,285 s each on 16 vCPUs (AMD EPYC).", "HSE06 levels in VASP, 4 runs (100 to 103 atoms): 128 to 176 s each on 16 vCPUs (AMD EPYC).", "r²SCAN optical spectrum in VASP, 4 runs (100 to 103 atoms): 438 to 747 s each on 16 vCPUs (AMD EPYC, Intel Xeon)."]}